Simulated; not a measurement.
{"formula": "SrBi2Ta2O9", "space_group": "Aea2", "property": "surface energy and band edges", "of": {"face": "(1 1 1)", "terminations": ["2 O, with 2 Sr at 0.26 Å beneath it as cut", "Bi2O4, with O at 0.32 Å beneath it as cut"]}, "method": {"name": "r²SCAN on a slab", "program": "dft"}, "notes": ["The slab's two sides differ, so its energy and stress are their means, and any pair of numbers is in the order of the terminations.", "The slab is bare and stoichiometric. A learned potential (PET-OMat) chose its cut.", "The values leave out spin–orbit coupling."], "caution": "Some of these results are doubtful; see the notes after them.", "values": {"mean_surface_energy_J_per_m2": null, "ionisation_energy_eV": null, "electron_affinity_eV": null}, "structure": {"cell": {"a": 5.554, "b": 25.159, "c": 5.585}, "sites": [["Sr", "4a", 0, 0, 0], ["Bi", "8b", -0.0065, 0.2003, 0.1081], ["Ta", "8b", -0.0004, 0.0833, 0.5016], ["O", "4a", 0, 0, 0.4866], ["O", "8b", -0.0113, 0.158, 0.477], ["O", "8b", 0.2384, 0.076, 0.2304], ["O", "8b", 0.2405, 0.4256, 0.2508], ["O", "8b", 0.2545, 0.2499, 0.8035]], "relaxed_in": "r²SCAN", "starting_structure": "a calculated one from the Open Quantum Materials Database", "slab": {"atoms": 140, "thickness_A": 19.5, "surface_cell": {"a": 7.88, "b": 12.89, "gamma": 98.8}}}, "ground_state": {"method": "r²SCAN", "program": "dft", "energy_above_hull_meV_per_atom": 5, "magnetic_order": "none"}, "notes_on_the_results": {"notes": ["As cut, the slab has an electric field inside, from a polar cut or from charge that passes between its sides, and it wasn't relaxed. Another termination of this face needn't have one. Such a field tilts a slab's levels, and makes its energy depend on its thickness. So its figures are unreliable, and none is given as a value.", "The cut breaks 8.0 Sr–O (2.66 to 2.78 Å), 6.0 Bi–O (2.16 to 2.56 Å) and 4.0 Ta–O (2.02 Å) bonds per nm², besides 2.0 Bi–O (2.97 Å) contacts, for the two new faces together.", "The remaining notes are on the crystal's structure and ground state.", "The crystal lies 5 meV per atom above another structure of this formula, a measured one (COD 1525918) in space group Cmc2_1.", "Without spin–orbit coupling, a wide gap in r²SCAN of an oxide of Bi is typically within about 10% of the measured edge of absorption."], "on_the_method": {"known_error": "None applies, since it gives no value."}}, "run_times": {"this_property": ["The learned potential PET-OMat, first guess at the structure, which DFT may not use (28 atoms): 14 s on 4 vCPUs (Intel Xeon).", "The learned potential PET-OMat, screening and relaxations of candidate slabs, 5 runs: from 3.9 min (at most 128 atoms, 1 face) to 18 min (at most 128 atoms, 13 faces) on 16 vCPUs (AMD EPYC), summing to 41 min.", "r²SCAN single point, 15 runs: from 16 s (28 atoms, 16 k-points, cell with vacuum) to 9.1 min (140 atoms, 35 k-points, cell with vacuum) on 16 vCPUs (AMD EPYC), summing to 28 min.", "r²SCAN single point, 9 runs: from 19 s (28 atoms, 9 k-points, cell with vacuum) to 53 s (28 atoms, 40 k-points) on 4 vCPUs (AMD EPYC), summing to 6.1 min.", "r²SCAN relaxation in a fixed cell, 8 runs (cell with vacuum): from 17 s (28 atoms, 9 k-points, 6 steps) to 59 s (84 atoms, 6 k-points, 8 steps) on 16 vCPUs (AMD EPYC), summing to 5.1 min.", "r²SCAN single point with band energies, 4 runs (cell with vacuum): from 64 s (56 atoms, 16 k-points, bands at 28 k-points) to 2.3 min (84 atoms, 8 k-points, bands at 22 k-points) on 16 vCPUs (AMD EPYC), summing to 6.7 min.", "r²SCAN single point with band energies, 2 runs (28 atoms, bands at 1 k-point): 23 s (32 k-points) and 23 s (20 k-points) on 4 vCPUs (AMD EPYC).", "HSE06 single point with band energies (28 atoms, 32 k-points, bands at 1 k-point): 43 s on 16 vCPUs (AMD EPYC).", "HSE06 single point, 4 runs (cell with vacuum): from 32 s (28 atoms, 9 k-points) to 76 s (56 atoms, 3 k-points) on 16 vCPUs (AMD EPYC), summing to 3.6 min.", "Together these used 23 vCPU-hours.", "These runs were for 6 cuts of its faces together."]}}